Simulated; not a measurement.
{"formula": "NaLiSr2H6", "space_group": "Fm-3m", "property": "refractive index and optical absorption", "method": {"name": "r²SCAN by independent particles, moved to HSE06's gap, without excitons, local fields, phonons or spin–orbit coupling", "program": "dft", "known_error": "In our tests on 54 crystals with direct gaps over 1.2 eV, it missed the refractive index measured below the gap by 3% on average, while Abbe numbers were about a quarter too high, and absorption near the edge was often only half the measured."}, "notes": ["The onsets share the error of HSE06's gap. In our tests on 150 semiconductors to which it gave 1 to 4 eV, HSE06 missed the measured gap by 0.3 eV on average, and was up to about 1 eV too narrow in ionic ones.", "The remaining notes are on the crystal's structure and ground state.", "The gap in r²SCAN is typically 20 to 30% too narrow, by our tests."], "caution": "Some of these results are doubtful; see the notes after them.", "structure": {"cell": {"a": 7.88}, "sites": [["Na", "4a", 0, 0, 0], ["Li", "4b", 0.5, 0.5, 0.5], ["Sr", "8c", 0.25, 0.25, 0.25], ["H", "24e", 0.2624, 0, 0]], "relaxed_in": "r²SCAN", "starting_structure": "a calculated one from the Open Quantum Materials Database"}, "values": {"refractive_index_at_long_wavelengths": 1.97, "electronic_permittivity": 3.89, "refractive_index_at_589_nm": 2.06, "abbe_number": null, "onset_of_direct_absorption_at_1_per_μm_eV": 3.83, "onset_above_band_gap_eV": 1.15, "onset_of_direct_absorption_at_10_per_μm_eV": 4.34, "direct_absorption_at_589_nm_per_μm": 0, "efficiency_of_an_ideal_solar_cell_0.5_μm_thick_by_direct_absorption_percent": 0.2}, "ground_state": {"method": "r²SCAN", "program": "dft", "energy_above_hull_meV_per_atom": 75, "magnetic_order": "none"}, "notes_on_the_results": {"notes": ["Every transition is moved up by 0.36 eV, which makes the least direct gap 2.69 eV, as in HSE06. That is also its band gap.", "The transition across r²SCAN's least direct gap, at X, is forbidden or nearly so: its Kane energy 2|p|²/m is under 0.01 eV. The first transition at that point whose mean Kane energy is 1 eV or more lies 1.14 eV higher.", "Direct absorption that is under 1 per μm, but can still matter in a thick piece, begins at the least direct gap of 2.69 eV.", "Up to 10 eV, the mean ε₂, smoothed by 0.1 eV, has peaks of 8.5 at 5.6 eV and 5.2 at 7.7 eV.", "The index rises by 0.0674 from 656 to 486 nm, for an Abbe number of 15.7, which doesn't count, since the crystal absorbs at or near those wavelengths.", "Sunlight (AM1.5G) offers 4.1 mA/cm² above the band gap of 2.69 eV, of which a film 500 nm thick on a mirror, with no reflection at its front, absorbs 0.1. With only the radiative loss of a perfect absorber with that gap, a film's efficiency would be 0.2%."]}, "run_times": {"this_property": ["HSE06 single point (10 atoms, 4×4×4 k-mesh): 5 s on 16 vCPUs (Intel Xeon).", "r²SCAN single point with independent-particle optics (10 atoms, 5×5×5 k-mesh, 58 bands, k·p interpolation between the k-points): 24 s on 4 vCPUs (Intel Xeon).", "r²SCAN single point with independent-particle optics (10 atoms, 5×5×5 k-mesh, 1 k-point for the optics, 25 empty bands): 7 s on 4 vCPUs (Intel Xeon).", "Together these used 3.4 vCPU-minutes."]}}